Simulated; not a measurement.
{"title": "Selective deposition: MoO₂Cl₂ [dichlorodioxomolybdenum] on a layer of the inhibitor Si(nBu)(OH)₃ [butyltrihydroxysilane] on amorphous Si₃N₄ with 4.3 NH₂ and 4.3 NH per nm²", "layer": {"each_molecule_binds_by": "Si(nBu)(OH)₃ + NH₂* → SiC₄H₁₁O₃* + NH₃", "molecules_in_the_full_cell": 4, "molecules_per_nm2": 3.4, "note": "The layer is taken as given here, whether or not it would form and last at a process's temperature."}, "notation": "A star marks what is bound to the surface, and an inhibitor's group is written as its formula in square brackets.", "series": [{"series": "Selective deposition: MoO₂Cl₂ [dichlorodioxomolybdenum] on a layer of Si(nBu)(OH)₃ [butyltrihydroxysilane] on each surface", "what_changes": "the surface"}, {"series": "Selective deposition: each precursor on a layer of Si(nBu)(OH)₃ [butyltrihydroxysilane] on amorphous Si₃N₄ with 4.3 NH₂ and 4.3 NH per nm²", "what_changes": "the precursor"}, {"series": "Selective deposition: MoO₂Cl₂ [dichlorodioxomolybdenum] on a layer of each inhibitor on amorphous Si₃N₄ with 4.3 NH₂ and 4.3 NH per nm²", "what_changes": "the inhibitor"}], "method": {"slab": "The slab was cut from a glass that learned NEP potentials quenched from the melt, and that r²SCAN+rVV10 relaxed to zero stress. Its lower part is held, and the cut bonds there are capped with H. The learned PET-MAD-S 1.6 annealed both the glass and the slab's top, and r²SCAN+rVV10 then chose among several forms. Learned potentials proposed the layer's packing. For this record DFT relaxed all but the 39 held atoms of the slab's 169 (Si₃₅C₁₆H₆₄N₄₂O₁₂), in a periodic cell of 10.73 by 10.87 Å at 87° (1.16 nm²) that is 30 Å high. Those atoms and that height are the full layer's.", "dft": "Plane-wave PAW DFT in our DFT code, with a cutoff of 540 eV (around which the plane waves fade out), the Γ point alone, Gaussian smearing of 0.01 eV and a dipole correction. Each gas is one molecule in a box, at the same cutoff. Structures were converged on r²SCAN+rVV10's own forces, to 0.05 eV/Å, or at worst 0.1, unless a doubt says otherwise, by our optimiser, in which a learned potential only chooses the next point. Each energy is then a single point with a search for lower electronic states, magnetic ones included. The values in HSE06-D3(BJ), optB88-vdW, rev-vdW-DF2 and ωB97M-V are such single points on r²SCAN+rVV10's structures, and not those methods' own minima or saddles. VASP 6.6.1 repeated r²SCAN+rVV10's single points, with its own PAW datasets and a cutoff of 600 eV.", "search": "The structures were proposed by the potential PET-MAD (PET-MAD-S 1.6, learned from r²SCAN without spin), with D3(BJ) added. For binding, the whole precursor was dropped on the layer from up to 32 starts, and the lowest were briefly annealed with the layer. A reaction's own start counts as bound too, unless the potential's way in to it has a hump that would hinder it. A lower start behind such a hump is noted, or listed as a reaction if it binds by over 1.8 eV. Each search's energies count from the lowest, in DFT, of a few forms of the layer alone, among them any lower one that it had itself made. These reactions were searched, unless a note says otherwise: up to three sorts with the face itself, at the roomiest places that the layer leaves, and the likeliest of a few sorts of attack on the inhibitor. For each, the precursor was lowered into the layer from up to 32 starts, held with its bonds half made, and annealed. The lowest structures were climbed to saddles, or scanned along those bonds. Where the top was low, the precursor was also drawn back out by stages, to look for a higher point on its way in. DFT then converged the best path's top and its products, but didn't follow the path between them. A saddle has a negative curvature in DFT along the reacting bonds, and may have soft unstable motions besides. Where none was reached, the top is a structure that springs held, without the springs' energy, which can lie above or below the true saddle. Where the way in has a top too, the values are for the one whose free energy at 500 K is estimated to be higher, and each rate takes whichever is higher by its own method and temperature. A second learned potential also annealed some of the best structures, and its structure is used where DFT found that clearly lower. Where that had lowered a saddle much, its products were also relaxed from there, and are given if they're clearly lower. A lower pose or path, or another reaction altogether, may exist.", "states": "All of these are r²SCAN+rVV10's, unless a key names another method. An atom's number is its place in the cell, and a bonded neighbour is any atom within about 1.3 times the sum of the covalent radii, which at a saddle can be a mere contact. Energies count from the surface before the step, with any arriving gas far away. A slab's gap and edges are those of the whole thin slab at its k-points, surface states and underside included, so they aren't the material's own. The dipole is the whole cell's, and is positive where its positive end is on top. The room above a site is the mean distance to the inhibitors' nearest heavy atom from points 1.5, 3 and 4.5 Å above it, each counted up to 6 Å. Positions are those of the precursor and the atoms that hold it, with the vacuum along +z.", "rates": "Rates are by transition-state theory, from each named method's energies on r²SCAN+rVV10's structures, with a value for each temperature. The spread is the range of the methods' logarithms. rev-vdW-DF2 and optB88-vdW are close kin, so their agreement shows little. Gases are ideal, with their translation, rigid rotation, symmetry number and spin. Calculated vibrations are r²SCAN+rVV10's harmonic ones, of the whole molecule and of the surface's light atoms that it engages. A small imaginary one counts as real, and any under 50 cm⁻¹ is raised to that. Estimated vibrations come from a rule of ours, which turns a gas's rigid motions into soft vibrations and is fitted to calculated ones, so their prefactors are only typical ones. On 919 calculated states, most of them outside that fit, it misses the free energy's thermal part by 12% on average (about 13-fold in a rate at 280 °C), and by far more with bulky ligands, so it's shifted to match a like calculated state where there is one. Every site is taken to cover 0.2 nm², to match the calculated one, to ignore its neighbours and to trap each molecule that strikes it while it's empty. Desorption follows from that by detailed balance. “At once” marks a constant over kT/h, about 10¹³ s⁻¹, where this theory fails and no spread is given. A reaction's rate is how fast an unreacted site is converted for good, if that were its only reaction. A product can fall back until its by-product leaves, or until a further step uses it up, which is assumed to take a second. Only the time that a site spends unreacted is counted, so a rate can exceed that step's. The rate includes the wait for a molecule, so it can't exceed the collisions, and methods that all reach that limit may still differ on the barrier. Tunnelling, other conformers and a weakly bound molecule's free gliding are left out, so the spread isn't the whole error. These are single steps on an ideal face, and not rates of growth."}, "known_errors": ["This method's transition states missed our check against measurements: r²SCAN+rVV10 put 18 of 19, mostly of small molecules on silicon and metals, lower against the gas than experiments do, and was off by 0.38 eV on average (76% of their mean size, or 3.7 decades in a rate at 250 °C), and rev-vdW-DF2 by 0.30 eV (59%). A second check judged r²SCAN+rVV10's mean errors by pass marks that we fixed beforehand. Its measurements are mostly of small molecules, and its desorptions mostly of weakly bound ones, near 200 K. The 55 free-energy barriers to desorption from metals were 22% off, mostly too high, which passes, but is no better than guessing one value for all (rev-vdW-DF2 was 30% off, mostly too low, and misses). Without Au and Ag r²SCAN+rVV10's error is 32%, which would miss. The 31 on bare oxides and graphite were 18% off, which passes (rev-vdW-DF2 was 29% off, and misses). The 20 prefactors of desorption were 1.5 decades off, mostly too high, which only just passes, but is no better than guessing one value for all. The 16 free-energy barriers to a first reaction on metals were 26% off, mostly too low, which misses (rev-vdW-DF2 was 26% off, mostly too low, and misses). The 14 free-energy barriers to a layer's decomposition on metals were 51% off, mostly too high, which misses, and is no better than guessing one value for all (rev-vdW-DF2 was 50% off, and misses). The worst was four times too high, in a perfect layer that left its fragments no free site, and 3 more layers gave no value. The 10 chances that a precursor reacts at a collision were 4.2 decades off, too high in 8, which misses, and is no better than guessing one value for all (rev-vdW-DF2 was 4.0 decades off, too high in 8, and misses). About half of those references are our estimates from the dose that saturates a face, whereas the calculation is for its best site. The 12 chances that H₂ or CH₄ reacts at a collision with a metal were 1.6 decades off, too high in 12, which passes (rev-vdW-DF2 was 1.0 decades off, too high in 10, and passes). The 43 full layers' densities were 27% off, which misses. On metals the outcome was right for 42 of 43 molecules that react on heating, and 18 of 27 that leave whole, which misses. Another 5 of its slowest cases hadn't ended. No rate was checked for a precursor of Mo, Ru or Hf, on a native oxide, or for any precursor on a layer.", "The layer is one packing in a small periodic cell, on an ideal slab, and a missing molecule repeats in every cell. A real layer has a range of gaps, and boundaries and dirt, and can spread aside to make room. A co-reactant can also change it, as by hydrolysing a silane's remaining ligands. So these numbers don't say whether a real film grows. No barrier in a layer has been checked against a measurement.", "Forty cases on layers were searched again, from another seed and with twice the effort. In r²SCAN+rVV10, 76 bound states moved by 0.06 eV on average (5% of the binding), and three were lower by 0.2 to 0.9 eV. 126 reactions' tops moved by 0.15 eV (13% of their mean distance from the gas's level): 12 were lower by 0.2 to 1.3 eV, and 14 higher by 0.2 to 1.0. So the fastest rate at 250 °C moved over a hundredfold on 17 of 75 faces. Both searches share their potentials and their rules for sites, and can miss the same path.", "Outside the rates, energies are electronic ones, extrapolated to no smearing, with no zero-point, thermal or entropy terms and no spin–orbit coupling. They hold for this slab and coverage, and the slab's size wasn't varied for this case.", "These are calculated steps on ideal slabs, and no forecast of whether or where a film grows, even where the methods agree. A rule that we built on such steps called 22 of 50 published cases of selective deposition rightly (44%), where always saying “no selectivity” gets 25.", "The Si₃N₄ slab isn't in its lowest form. The values here count from the slab as it was prepared, unless they say otherwise."], "doubts": ["This is one patch of 1.2 nm² of one glass, whose sites differ from each other and from other patches'. Its top has tetrahedra that share an edge, which may be unusually reactive."], "on_the_full_layer": {"the_layer_alone": {"room_above_the_roomiest_site_Å": 2.4, "gap_eV": {"r²SCAN+rVV10": 4.13, "HSE06-D3(BJ)": 5.06}, "band_edges_from_the_vacuum_eV": {"r²SCAN+rVV10": {"highest_filled": -5.87, "lowest_empty": -1.74}, "HSE06-D3(BJ)": {"highest_filled": -6.52, "lowest_empty": -1.46}}, "dipole_e_Å": -0.4}, "binding": {"value": {"quantity": "adsorption energy of the whole precursor, which is negative where it binds", "eV": {"r²SCAN+rVV10": -0.59, "HSE06-D3(BJ)": -0.58, "optB88-vdW": -0.59, "rev-vdW-DF2": -0.32, "ωB97M-V": -0.69, "r²SCAN+rVV10 in VASP": -0.61}, "agreement": "The slab's 5 methods with dispersion agree on the sign, and span 0.37 eV, or 63% of r²SCAN+rVV10's value."}, "held_by": "bonding of its Mo to an inhibitor's O and hydrogen bonding of its Cl to an inhibitor's H", "shortest_distances_Å": {"its Cl to an inhibitor's H": 2.44, "its Mo to an inhibitor's O": 2.25}, "height_of_its_Mo_above_the_undisturbed_layer's_highest_heavy_atom_Å": -1.9, "bader_charge_of_the_bound_molecule_e": -0.08}, "reactions": [{"sort": "exchange of its Cl with the face's N–H", "equation": "N–H* + MoO₂Cl₂ → N–MoO₂Cl* + HCl"}, {"sort": "an attack at the inhibitor's own O–H", "equation": "[C₄H₁₀O₃Si]H* + MoO₂Cl₂ → [C₄H₁₀O₃Si]MoO₂Cl* + HCl"}], "rates": {"celsius": [250, 400, 550], "gas_pressure_Pa": 10, "log10_collisions_with_a_site_per_second": [4.2, 4.2, 4.1], "the_whole_molecule": {"vibrations": "estimated", "entropy_of_adsorption_J_per_mol_K_at_400_C_and_1_bar": -190, "desorption": {"log10_rate_constant_per_second": {"r²SCAN+rVV10": [12.3, "at once", "at once"], "rev-vdW-DF2": ["at once", "at once", "at once"], "optB88-vdW": [12.4, "at once", "at once"], "HSE06-D3(BJ)": [12.5, "at once", "at once"], "ωB97M-V": [11.4, 12.9, "at once"]}}, "log10_share_of_sites_taken_if_it_did_not_react": {"r²SCAN+rVV10": [-8.1, -9.4, -10.2], "rev-vdW-DF2": [-10.7, -11.4, -11.9], "optB88-vdW": [-8.2, -9.5, -10.3], "HSE06-D3(BJ)": [-8.2, -9.5, -10.3], "ωB97M-V": [-7.2, -8.7, -9.7], "spread": [3.5, 2.7, 2.2]}}, "reactions": [{"equation": "N–H* + MoO₂Cl₂ → N–MoO₂Cl* + HCl"}, {"equation": "[C₄H₁₀O₃Si]H* + MoO₂Cl₂ → [C₄H₁₀O₃Si]MoO₂Cl* + HCl, where the inhibitor's group is in square brackets", "vibrations": "calculated and estimated", "over_its_transition_state_from_the_bound_molecule": {"log10_prefactor_per_second_at_400_C": 13.2, "arrhenius_activation_energy_eV_at_400_C": {"r²SCAN+rVV10": 0.65, "rev-vdW-DF2": 0.6, "optB88-vdW": 0.6, "HSE06-D3(BJ)": 0.67, "ωB97M-V": 0.74}, "log10_rate_constant_per_second": {"r²SCAN+rVV10": [7.0, 8.4, 9.3], "rev-vdW-DF2": [7.5, 8.7, 9.6], "optB88-vdW": [7.4, 8.7, 9.5], "HSE06-D3(BJ)": [6.8, 8.2, 9.1], "ωB97M-V": [6.1, 7.7, 8.7], "spread": [1.4, 1.0, 0.9]}}, "log10_chance_that_a_colliding_molecule_reacts_before_it_leaves": {"r²SCAN+rVV10": [-5.3, -5.2, -5.1], "rev-vdW-DF2": [-7.4, -6.9, -6.4], "optB88-vdW": [-4.9, -4.9, -4.8], "HSE06-D3(BJ)": [-5.7, -5.5, -5.3], "ωB97M-V": [-5.3, -5.2, -5.1], "spread": [2.5, 2.0, 1.6]}, "log10_rate_per_site_per_second_if_it_were_the_only_reaction": {"r²SCAN+rVV10": [-1.1, -1.0, -1.0], "rev-vdW-DF2": [-3.2, -2.7, -2.3], "optB88-vdW": [-0.7, -0.8, -0.7], "HSE06-D3(BJ)": [-1.5, -1.3, -1.2], "ωB97M-V": [-1.1, -1.1, -1.0], "spread": [2.5, 1.9, 1.6]}}]}}, "on_the_layer_with_one_molecule_missing": {"the_layer_alone": {"room_above_the_roomiest_site_Å": 3.6, "gap_eV": {"r²SCAN+rVV10": 4.17, "HSE06-D3(BJ)": 5.08}, "band_edges_from_the_vacuum_eV": {"r²SCAN+rVV10": {"highest_filled": -5.74, "lowest_empty": -1.58}, "HSE06-D3(BJ)": {"highest_filled": -6.39, "lowest_empty": -1.31}}, "dipole_e_Å": -0.31}, "binding": {"value": {"quantity": "adsorption energy of the whole precursor, which is negative where it binds", "eV": {"r²SCAN+rVV10": -1.3, "HSE06-D3(BJ)": -1.38, "optB88-vdW": -1.35, "rev-vdW-DF2": -1.09, "ωB97M-V": -1.4, "r²SCAN+rVV10 in VASP": -1.3}, "agreement": "The slab's 5 methods with dispersion agree on the sign, and span 0.31 eV, or 24% of r²SCAN+rVV10's value."}, "held_by": "bonding of its Mo to the face's N, bonding of its Mo to an inhibitor's O and hydrogen bonding of its Cl to an inhibitor's H", "shortest_distances_Å": {"its Cl to an inhibitor's H": 2.32, "its Mo to an inhibitor's O": 2.46, "its Mo to the face's N": 2.21}, "height_of_its_Mo_above_the_undisturbed_layer's_highest_heavy_atom_Å": -4.1, "bader_charge_of_the_bound_molecule_e": -0.24, "notes_on_the_results": {"doubts": ["The search met a form of the layer that lies 0.21 eV below the one that it was given, and its energies count from that."]}}, "reactions": [{"sort": "exchange of its Cl with the face's N–H", "equation": "N–H* + MoO₂Cl₂ → N–MoO₂Cl* + HCl", "outcome": "DFT converged a saddle. On the way in between the inhibitors, the potential found no hump that lay above both its own top of the reaction and a level 1.1 eV under the gas.", "doubts": ["Some of these results are doubtful; see the notes after them."], "values": [{"quantity": "energy of the saddle, from the layer and the gas apart", "eV": {"r²SCAN+rVV10": -0.99, "HSE06-D3(BJ)": -1.07, "optB88-vdW": -1.02, "rev-vdW-DF2": -0.79, "ωB97M-V": -0.95, "r²SCAN+rVV10 in VASP": -1.0}, "agreement": "The slab's 5 methods with dispersion agree on the sign, and span 0.28 eV, or 28% of r²SCAN+rVV10's value."}, {"quantity": "barrier, from the bound precursor to the saddle", "eV": {"r²SCAN+rVV10": 0.31, "HSE06-D3(BJ)": 0.31, "optB88-vdW": 0.33, "rev-vdW-DF2": 0.3, "ωB97M-V": 0.44, "r²SCAN+rVV10 in VASP": 0.3}, "agreement": "The slab's 5 methods with dispersion span 0.14 eV, or 45% of r²SCAN+rVV10's value."}, {"quantity": "reaction energy with its last product in the gas, from the layer and the gas apart", "eV": {"r²SCAN+rVV10": 0.0, "HSE06-D3(BJ)": -0.19, "optB88-vdW": -0.07, "rev-vdW-DF2": 0.06, "ωB97M-V": -0.01, "r²SCAN+rVV10 in VASP": -0.02}, "agreement": "The slab's 5 methods with dispersion disagree on the sign, and span 0.25 eV."}], "states": [{"state": "the reaction's top", "energy_eV": -0.99, "lengths_Å": {"Mo154–N94": 2.12, "N94–H96": 1.38, "Mo154–Cl157": 2.51, "H96–Cl157": 2.99, "H96–N91": 1.21}, "height_of_its_Mo_above_the_undisturbed_layer's_highest_heavy_atom_Å": -4.1, "bonded_neighbours_Å": {"N91": "H93 1.02, H92 1.02, H96 1.21, Si61 1.81", "N94": "H95 1.01, Si62 1.73, Mo154 2.12", "H96": "N91 1.21", "Mo154": "O155 1.68, O156 1.72, O114 2.55, N94 2.12, Cl158 2.32, Cl157 2.51", "Cl157": "Mo154 2.51"}, "bader_charges_e": {"N91": -1.48, "N94": -1.66, "H96": 0.51, "Mo154": 2.56, "Cl157": -0.68}, "gap_eV": {"r²SCAN+rVV10": 2.37, "HSE06-D3(BJ)": 3.4}, "dipole_e_Å": -0.79}, {"state": "the surface without what leaves", "energy_eV": 0.0, "lengths_Å": {"Mo154–N94": 1.94}, "height_of_its_Mo_above_the_undisturbed_layer's_highest_heavy_atom_Å": -4.3, "bonded_neighbours_Å": {"N91": "H93 1.02, H92 1.02, Si61 1.74", "N94": "H95 1.04, Si62 1.75, Mo154 1.94", "Mo154": "O156 1.69, O155 1.71, O114 2.46, N94 1.94, Cl158 2.29"}, "bader_charges_e": {"N91": -1.56, "N94": -1.65, "Mo154": 2.55}, "gap_eV": {"r²SCAN+rVV10": 2.22, "HSE06-D3(BJ)": 3.22}, "dipole_e_Å": -0.52}], "positions_Å": {"the reaction's top": "Si61 9.43 2.73 12.25; Si62 6.43 1.77 12.55; N91 8.98 2.86 14.00; H92 9.16 1.97 14.47; H93 9.49 3.57 14.51; N94 6.41 2.86 13.90; H95 6.21 3.83 13.73; H96 7.78 2.96 14.08; O114 3.70 3.64 14.92; Mo154 5.68 2.33 15.83; O155 7.10 1.56 16.30; O156 4.68 1.09 15.20; Cl157 6.46 4.70 16.13; Cl158 4.56 2.65 17.84"}, "notes_on_the_results": {"doubts": ["Its saddle wasn't followed down to the reactants and the products.", "In the learned potential its products didn't keep the equation's bonds while they lay together on the surface, so only their energy apart is given.", "The search met a form of the layer that lies 0.21 eV below the one that it was given, and its energies count from that."]}}, {"sort": "an attack at the inhibitor's own O–H", "equation": "[C₄H₁₀O₃Si]H* + MoO₂Cl₂ → [C₄H₁₀O₃Si]MoO₂Cl* + HCl", "outcome": "DFT converged a saddle, which in the learned potential leads from the whole precursor to the products. On the way in between the inhibitors, the potential found no hump that lay above both its own top of the reaction and a level 1.1 eV under the gas.", "values": [{"quantity": "energy of the saddle, from the layer and the gas apart", "eV": {"r²SCAN+rVV10": -0.19, "HSE06-D3(BJ)": -0.23, "optB88-vdW": -0.27, "rev-vdW-DF2": -0.07, "ωB97M-V": -0.09, "r²SCAN+rVV10 in VASP": -0.21}, "agreement": "The slab's 5 methods with dispersion agree on the sign, and span 0.20 eV, or 105% of r²SCAN+rVV10's value."}, {"quantity": "barrier, from the bound precursor to the saddle", "eV": {"r²SCAN+rVV10": 1.11, "HSE06-D3(BJ)": 1.15, "optB88-vdW": 1.08, "rev-vdW-DF2": 1.02, "ωB97M-V": 1.31, "r²SCAN+rVV10 in VASP": 1.1}, "agreement": "The slab's 5 methods with dispersion span 0.29 eV, or 26% of r²SCAN+rVV10's value."}, {"quantity": "reaction energy with all the products on the surface, from the layer and the gas apart", "eV": {"r²SCAN+rVV10": -0.37, "HSE06-D3(BJ)": -0.45, "optB88-vdW": -0.48, "rev-vdW-DF2": -0.24, "ωB97M-V": -0.42, "r²SCAN+rVV10 in VASP": -0.38}, "agreement": "The slab's 5 methods with dispersion agree on the sign, and span 0.24 eV, or 65% of r²SCAN+rVV10's value."}, {"quantity": "reaction energy with its last product in the gas, from the layer and the gas apart", "eV": {"r²SCAN+rVV10": -0.26, "HSE06-D3(BJ)": -0.4, "optB88-vdW": -0.38, "rev-vdW-DF2": -0.25, "ωB97M-V": -0.27, "r²SCAN+rVV10 in VASP": -0.27}, "agreement": "The slab's 5 methods with dispersion agree on the sign, and span 0.15 eV, or 58% of r²SCAN+rVV10's value."}], "states": [{"state": "the reaction's top", "energy_eV": -0.19, "lengths_Å": {"H131–Cl157": 1.47, "Mo154–O130": 1.96, "O130–H131": 1.3, "Mo154–Cl157": 2.82}, "height_of_its_Mo_above_the_undisturbed_layer's_highest_heavy_atom_Å": -2.7, "bonded_neighbours_Å": {"O130": "Si116 1.69, Mo154 1.96", "H131": "Cl157 1.47", "Mo154": "O155 1.67, O156 1.69, O130 1.96, Cl158 2.25, Cl157 2.82", "Cl157": "H131 1.47, Mo154 2.82"}, "bader_charges_e": {"O130": -1.38, "H131": 0.51, "Mo154": 2.57, "Cl157": -0.55}, "gap_eV": {"r²SCAN+rVV10": 1.34, "HSE06-D3(BJ)": 2.35}, "dipole_e_Å": -0.24}, {"state": "the products on the surface", "energy_eV": -0.37, "lengths_Å": {"H131–Cl157": 1.29, "Mo154–O130": 1.85, "O130–H131": 2.19, "Mo154–Cl157": 3.21}, "height_of_its_Mo_above_the_undisturbed_layer's_highest_heavy_atom_Å": -2.5, "bonded_neighbours_Å": {"O130": "Si116 1.66, Mo154 1.85", "H131": "Cl157 1.29", "Mo154": "O155 1.68, O156 1.69, O130 1.85, Cl158 2.26", "Cl157": "H131 1.29"}, "bader_charges_e": {"O130": -1.36, "H131": 0.33, "Mo154": 2.59, "Cl157": -0.32}, "gap_eV": {"r²SCAN+rVV10": 1.82, "HSE06-D3(BJ)": 2.78}, "dipole_e_Å": -0.27}, {"state": "the surface without what leaves", "energy_eV": -0.26, "lengths_Å": {"Mo154–O130": 1.84}, "height_of_its_Mo_above_the_undisturbed_layer's_highest_heavy_atom_Å": -2.6, "bonded_neighbours_Å": {"O130": "Si116 1.68, Mo154 1.84", "Mo154": "O155 1.68, O156 1.70, O130 1.84, Cl158 2.25"}, "bader_charges_e": {"O130": -1.32, "Mo154": 2.59}, "gap_eV": {"r²SCAN+rVV10": 1.85, "HSE06-D3(BJ)": 2.8}, "dipole_e_Å": -0.35}], "notes_on_the_results": {"doubts": ["The search met a form of the layer that lies 0.21 eV below the one that it was given, and its energies count from that."]}}], "rates": {"celsius": [250, 400, 550], "gas_pressure_Pa": 10, "log10_collisions_with_a_site_per_second": [4.2, 4.2, 4.1], "the_whole_molecule": {"vibrations": "estimated", "entropy_of_adsorption_J_per_mol_K_at_400_C_and_1_bar": -195, "desorption": {"log10_prefactor_per_second_at_400_C": 18.1, "arrhenius_activation_energy_eV_at_400_C": {"r²SCAN+rVV10": 1.26, "rev-vdW-DF2": 1.05, "optB88-vdW": 1.31, "HSE06-D3(BJ)": 1.34, "ωB97M-V": 1.36}, "log10_rate_constant_per_second": {"r²SCAN+rVV10": [6.0, 8.7, 10.4], "rev-vdW-DF2": [8.0, 10.3, 11.7], "optB88-vdW": [5.4, 8.3, 10.1], "HSE06-D3(BJ)": [5.1, 8.1, 9.9], "ωB97M-V": [5.0, 8.0, 9.8], "spread": [3.0, 2.3, 1.9]}}, "log10_share_of_sites_taken_if_it_did_not_react": {"r²SCAN+rVV10": [-1.8, -4.5, -6.3], "rev-vdW-DF2": [-3.8, -6.1, -7.6], "optB88-vdW": [-1.3, -4.1, -5.9], "HSE06-D3(BJ)": [-1.0, -3.9, -5.8], "ωB97M-V": [-0.9, -3.8, -5.7], "spread": [2.9, 2.3, 1.9]}}, "reactions": [{"equation": "N–H* + MoO₂Cl₂ → N–MoO₂Cl* + HCl", "vibrations": "calculated and estimated", "over_its_transition_state_from_the_bound_molecule": {"log10_prefactor_per_second_at_400_C": 13.2, "arrhenius_activation_energy_eV_at_400_C": {"r²SCAN+rVV10": 0.31, "rev-vdW-DF2": 0.3, "optB88-vdW": 0.34, "HSE06-D3(BJ)": 0.31, "ωB97M-V": 0.45}, "log10_rate_constant_per_second": {"r²SCAN+rVV10": [10.2, 10.9, 11.3], "rev-vdW-DF2": [10.3, 11.0, 11.4], "optB88-vdW": [10.0, 10.7, 11.2], "HSE06-D3(BJ)": [10.2, 10.9, 11.3], "ωB97M-V": [8.9, 9.9, 10.5], "spread": [1.4, 1.1, 0.9]}}, "log10_chance_that_a_colliding_molecule_reacts_before_it_leaves": {"r²SCAN+rVV10": [-1.7, -1.8, -1.9], "rev-vdW-DF2": [-2.2, -2.2, -2.2], "optB88-vdW": [-1.0, -1.3, -1.4], "HSE06-D3(BJ)": [-0.2, -0.5, -0.8], "ωB97M-V": [-1.6, -1.7, -1.8], "spread": [2.0, 1.7, 1.4]}, "log10_rate_per_site_per_second_if_it_were_the_only_reaction": {"r²SCAN+rVV10": [2.5, 2.4, 2.2], "rev-vdW-DF2": [2.0, 1.9, 1.9], "optB88-vdW": [3.2, 2.9, 2.7], "HSE06-D3(BJ)": [4.0, 3.6, 3.3], "ωB97M-V": [2.6, 2.4, 2.3], "spread": [2.0, 1.7, 1.4]}}, {"equation": "[C₄H₁₀O₃Si]H* + MoO₂Cl₂ → [C₄H₁₀O₃Si]MoO₂Cl* + HCl, where the inhibitor's group is in square brackets", "vibrations": "estimated", "over_its_transition_state_from_the_bound_molecule": {"log10_prefactor_per_second_at_400_C": 13.2, "log10_rate_constant_per_second": {"r²SCAN+rVV10": [2.5, 4.9, 6.4], "rev-vdW-DF2": [3.4, 5.6, 7.0], "optB88-vdW": [2.8, 5.1, 6.6], "HSE06-D3(BJ)": [2.1, 4.6, 6.1], "ωB97M-V": [0.6, 3.4, 5.2], "spread": [2.8, 2.2, 1.8]}}, "log10_rate_per_site_per_second_if_it_were_the_only_reaction": {"r²SCAN+rVV10": [0.8, 0.4, 0.1], "rev-vdW-DF2": [-0.4, -0.5, -0.6], "optB88-vdW": [1.5, 1.0, 0.6], "HSE06-D3(BJ)": [1.1, 0.7, 0.4], "ωB97M-V": [-0.3, -0.4, -0.5], "spread": [1.9, 1.5, 1.2]}}]}}, "run_times": ["annealing of the layer with the learned potential PET-MAD and D3(BJ), 2 runs (153 to 169 atoms): 1,053 to 1,084 s each on 16 vCPUs (AMD EPYC, Intel Xeon).", "search for the precursor's poses on the layer with the learned potential PET-MAD and D3(BJ), 2 runs (158 to 174 atoms): 697 to 1,144 s each on 16 vCPUs (AMD EPYC, Intel Xeon).", "search for the precursor's reaction in the layer with the learned potential PET-MAD and D3(BJ), 4 runs (158 to 174 atoms): 2,187 to 4,371 s each on 16 vCPUs (AMD EPYC, Intel Xeon).", "r²SCAN+rVV10 relaxation of a molecule in our DFT code, with the learned potential PET-MAD choosing the steps, 2 runs (2 to 5 atoms): 15 to 22 s each on 8 vCPUs (AMD EPYC).", "r²SCAN+rVV10 single point of a molecule in our DFT code, with a search for lower electronic states, 2 runs (2 to 5 atoms): 16 to 33 s each on 8 vCPUs (AMD EPYC).", "r²SCAN+rVV10 relaxation in our DFT code, with the learned potential PET-MAD choosing the steps, 26 runs (153 to 174 atoms): 20 to 246 s each on 16 vCPUs (AMD EPYC, Intel Xeon).", "anneals by molecular dynamics, and relaxations with a learned potential, and not DFT, 6 runs (158 to 174 atoms): 144 to 228 s each on one shared H100.", "r²SCAN+rVV10 single point in our DFT code, with a search for lower electronic states, 15 runs (153 to 174 atoms): 46 to 330 s each on 16 vCPUs (AMD EPYC, Intel Xeon).", "r²SCAN+rVV10 search for a saddle in our DFT code, with the learned potential PET-MAD choosing the steps, 8 runs (158 to 174 atoms): 102 to 212 s each on 16 vCPUs (AMD EPYC, Intel Xeon).", "rev-vdW-DF2 single point in our DFT code, with a search for lower electronic states, 3 runs (153 to 172 atoms): 35 to 78 s each on 16 vCPUs (AMD EPYC, Intel Xeon).", "optB88-vdW single point in our DFT code, with a search for lower electronic states, 3 runs (153 to 172 atoms): 44 to 95 s each on 16 vCPUs (AMD EPYC, Intel Xeon).", "HSE06-D3(BJ) single point in our DFT code, with a search for lower electronic states, 3 runs (153 to 172 atoms): 277 to 534 s each on 16 vCPUs (Intel Xeon).", "ωB97M-V single point in our DFT code, with a search for lower electronic states, 3 runs (153 to 172 atoms): 758 to 1,524 s each on 16 vCPUs (AMD EPYC, Intel Xeon).", "rev-vdW-DF2 single point of a molecule in our DFT code, with a search for lower electronic states, 2 runs (2 to 5 atoms): 15 to 16 s each on 8 vCPUs (AMD EPYC).", "optB88-vdW single point of a molecule in our DFT code, with a search for lower electronic states, 2 runs (2 to 5 atoms): 11 to 15 s each on 8 vCPUs (AMD EPYC).", "HSE06-D3(BJ) single point of a molecule in our DFT code, with a search for lower electronic states, 2 runs (2 to 5 atoms): 14 to 23 s each on 8 vCPUs (AMD EPYC).", "ωB97M-V single point of a molecule in our DFT code, with a search for lower electronic states, 2 runs (2 to 5 atoms): 35 to 38 s each on 8 vCPUs (AMD EPYC).", "rev-vdW-DF2 single points on 6 structures in our DFT code, with a search for lower electronic states, 2 runs (158 to 174 atoms): 466 to 514 s each on 16 vCPUs (Intel Xeon).", "optB88-vdW single points on 6 structures in our DFT code, with a search for lower electronic states, 2 runs (158 to 174 atoms): 457 to 509 s each on 16 vCPUs (AMD EPYC, Intel Xeon).", "HSE06-D3(BJ) single points on 6 structures in our DFT code, with a search for lower electronic states, 2 runs (158 to 174 atoms): 1,357 to 2,993 s each on 16 vCPUs (Intel Xeon).", "ωB97M-V single points on 6 structures in our DFT code, with a search for lower electronic states, 2 runs (158 to 174 atoms): 5,898 to 6,130 s each on 16 vCPUs (AMD EPYC).", "r²SCAN+rVV10 force constants by finite differences in our DFT code, 4 runs (153 to 174 atoms): 336 to 1,253 s each on 16 vCPUs (AMD EPYC, Intel Xeon).", "r²SCAN+rVV10 force constants by finite differences in our DFT code (5 atoms): 143 s on 8 vCPUs (AMD EPYC)."]}